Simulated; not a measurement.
{"material": "amorphous Al₁O₁.₀₉N₀.₂₇ on Si₃Ge", "family": "amorphous insulators on silicon, germanium and other cubic channels", "design": {"channel": "Si3Ge", "host": "Al", "guest": null, "share": 0.3, "nitrogen": 0.2}, "what": "one periodic stack of amorphous Al₁O₁.₀₉N₀.₂₇ and Si₃Ge(001), with two interfaces", "formula": "Al62Ge24N20O79Si64", "method": "A stack is periodic, with two abrupt interfaces on Si₃Ge(001), and has no native oxide, interlayer, hydrogen or fixed charge. The insulator has just enough extra anions to take the electrons of the faces' cut bonds. The channel is an unstrained, ordered cell of eight atoms, and not a random alloy. The insulator was melted and quenched between the faces by the learned potential PET-MAD, with every mass set to 25 u, under restraints that keep the channel whole, its back bonds free of anions, the anions apart and the film unpolarised. Then r²SCAN relaxed it for up to about eight steps at one k-point, with the channel's inner planes held, and lined up the two sides by the potentials at their atoms. The insulator's edges are medians over 6 cells of the glass alone, which PET-MAD quenched and r²SCAN relaxed. They are from PBE0 with 1/ε∞ of exact exchange, in one snapshot of PET-MAD's zero-point and 300 K vibrations. The channel's edges are HSE06's at r²SCAN's lattice, with the valence edge raised as spin–orbit coupling raises r²SCAN's. The code is our DFT code, but for the channel's lattice and spin–orbit shift and the glass's ε∞, which are VASP's.", "check_against_measurements": {"summary": "This method failed its check, against internal photoemission from one group on 12 channels and photoemission from seven groups on silicon. Between channels, a change in the insulator's conduction edge over the channel's valence edge was 0.68 eV off (root mean square), where 0.5 was allowed and predicting no change gives 0.70. A change of insulator was 0.69 eV off for electrons, against 0.64, and 0.87 for holes, against 0.92. Without silica, both were about twice as far off as predicting no change. Against internal photoemission, the conduction edges of insulators other than silica lay 0.5 eV too low on silicon, on average, and 0.5 eV too high on germanium. Barriers for holes were 0.7 eV too high on average, and Al₂O₃'s and HfO₂'s on silicon 0.9 to 2.3 eV too high. Nine of the alloy channels weren't compared, SiGe among them. The channel's gap, which the barrier for electrons subtracts, is unchecked, as are the density, the permittivity and the bonds.", "properties": {}}, "caveats": ["The potential feels no long-range field, and it sets where the ions near the interface end up, and so the interface's dipole. Melting eight pairs again in r²SCAN moved their mean barriers by up to 0.7 eV, and the standard errors leave that out.", "A stack has a gap if r²SCAN gives it over 0.3 eV at its one k-point. The others are averaged in, and the mean is unsound if they are the majority.", "By our own rule, a cell is partly crystallised if its cations' strongest Bragg peak is over half a perfect crystal's. Glassy ones have 0.15 to 0.4 of it, and some lie between.", "The hybrid's gaps of these glasses can miss those of real films by about 2 eV either way. Silica's is 9.9 eV against a measured 8.9 (Afanas'ev and Stesmans, 2000)."], "against_photoemission": "This very pair wasn't compared. In the check's Al₂O₃ on Si, the insulator's conduction edge over the channel's valence edge is 1.37 eV below the median of 4 series of measurements (whose values span 0.6 eV), and the barrier for holes is 1.87 eV above the median of 6 series of measurements (whose values span 1.0 eV). Nitrogen moves the valence edge, and this design may miss by another amount.", "this_stack": {"electron_barrier_ev": null, "hole_barrier_ev": null, "r2scan_gap_at_one_k_point_ev": 0.014}, "mean_of_all_stacks": {"electron_barrier_ev": null, "hole_barrier_ev": null, "percent_with_a_gap": 70.0}, "partly_crystallised": false, "strongest_bragg_peak_of_the_cations": 0.172, "mean_atom_of_the_channel_faces": {"bonds_to_insulator_anions": 1.875, "bonds_to_insulator_cations": 0.188, "bonds_along_the_face": 0.0, "share_with_under_four_bonds": 0.062}, "largest_force_left_ev_angstrom": 0.065, "quench_ps": 13.8, "structure_from_learned_potential": {"lattice_angstrom": [[10.99, 0.0, 0.0], [0.0, 10.99, 0.0], [0.0, 0.0, 30.962]], "sites_fractional": [["Si", 0.0061, 0.002, 0.4386], ["Si", 0.2181, 0.1928, 0.4564], ["Si", 0.9874, 0.4846, 0.4474], ["Si", 0.289, 0.7664, 0.4437], ["Si", 0.493, 0.9985, 0.4479], ["Si", 0.7775, 0.2944, 0.445], ["Si", 0.4978, 0.5127, 0.4402], ["Si", 0.8084, 0.7918, 0.4521], ["Ge", 0.1259, 0.3586, 0.4076], ["Si", 0.3725, 0.1275, 0.4039], ["Ge", 0.1362, 0.8712, 0.4003], ["Si", 0.3802, 0.6311, 0.3951], ["Ge", 0.6309, 0.3863, 0.3992], ["Si", 0.8793, 0.1394, 0.4013], ["Ge", 0.6429, 0.8808, 0.4076], ["Si", 0.8903, 0.6366, 0.403], ["Si", 0.0044, 0.2523, 0.3554], ["Ge", 0.2571, 0.0034, 0.355], ["Si", 0.0069, 0.7511, 0.355], ["Ge", 0.2458, 0.4958, 0.3574], ["Si", 0.5009, 0.2526, 0.3576], ["Ge", 0.7537, 0.0085, 0.3569], ["Si", 0.5103, 0.7589, 0.3562], ["Ge", 0.7593, 0.5126, 0.3557], ["Si", 0.1236, 0.1264, 0.3106], ["Si", 0.3764, 0.3736, 0.3106], ["Si", 0.1236, 0.6264, 0.3106], ["Si", 0.3764, 0.8736, 0.3106], ["Si", 0.6236, 0.1264, 0.3106], ["Si", 0.8764, 0.3736, 0.3106], ["Si", 0.6236, 0.6264, 0.3106], ["Si", 0.8764, 0.8736, 0.3106], ["Si", 0.9986, 0.0014, 0.2672], ["Si", 0.2514, 0.2486, 0.2672], ["Si", 0.9986, 0.5014, 0.2672], ["Si", 0.2514, 0.7486, 0.2672], ["Si", 0.4986, 0.0014, 0.2672], ["Si", 0.7514, 0.2486, 0.2672], ["Si", 0.4986, 0.5014, 0.2672], ["Si", 0.7514, 0.7486, 0.2672], ["Ge", 0.1236, 0.3736, 0.2228], ["Si", 0.3764, 0.1264, 0.2228], ["Ge", 0.1236, 0.8736, 0.2228], ["Si", 0.3764, 0.6264, 0.2228], ["Ge", 0.6236, 0.3736, 0.2228], ["Si", 0.8764, 0.1264, 0.2228], ["Ge", 0.6236, 0.8736, 0.2228], ["Si", 0.8764, 0.6264, 0.2228], ["Si", 0.9986, 0.2486, 0.1775], ["Ge", 0.2514, 0.0014, 0.1775], ["Si", 0.9986, 0.7486, 0.1775], ["Ge", 0.2514, 0.5014, 0.1775], ["Si", 0.4986, 0.2486, 0.1775], ["Ge", 0.7514, 0.0014, 0.1775], ["Si", 0.4986, 0.7486, 0.1775], ["Ge", 0.7514, 0.5014, 0.1775], ["Si", 0.1236, 0.1264, 0.1331], ["Si", 0.3764, 0.3736, 0.1331], ["Si", 0.1236, 0.6264, 0.1331], ["Si", 0.3764, 0.8736, 0.1331], ["Si", 0.6236, 0.1264, 0.1331], ["Si", 0.8764, 0.3736, 0.1331], ["Si", 0.6236, 0.6264, 0.1331], ["Si", 0.8764, 0.8736, 0.1331], ["Si", 0.0093, 0.9947, 0.0917], ["Si", 0.2478, 0.2504, 0.087], ["Si", 0.9977, 0.5035, 0.0897], ["Si", 0.255, 0.7433, 0.089], ["Si", 0.4948, 0.0044, 0.0892], ["Si", 0.7571, 0.2464, 0.0896], ["Si", 0.5073, 0.4953, 0.0884], ["Si", 0.7467, 0.7477, 0.0885], ["Ge", 0.1245, 0.3875, 0.0426], ["Si", 0.3696, 0.1204, 0.0422], ["Ge", 0.1202, 0.8603, 0.0462], ["Si", 0.3892, 0.6272, 0.045], ["Ge", 0.6364, 0.3681, 0.0425], ["Si", 0.9036, 0.1346, 0.0501], ["Ge", 0.6174, 0.8774, 0.0451], ["Si", 0.864, 0.6125, 0.0449], ["Si", 0.0151, 0.2531, 0.9966], ["Ge", 0.2567, 0.9656, 0.9963], ["Si", 0.9765, 0.7499, 0.0029], ["Ge", 0.2895, 0.4845, 0.9962], ["Si", 0.4934, 0.2523, 0.9992], ["Ge", 0.7932, 0.9835, 0.0131], ["Si", 0.4808, 0.7673, 0.9964], ["Ge", 0.7517, 0.492, 0.9867], ["N", 0.2004, 0.9899, 0.9387], ["Al", 0.9876, 0.5189, 0.7537], ["O", 0.5877, 0.8803, 0.7158], ["O", 0.9264, 0.9015, 0.8957], ["O", 0.8321, 0.2899, 0.6526], ["Al", 0.6644, 0.1282, 0.5211], ["O", 0.6464, 0.6989, 0.6178], ["Al", 0.8252, 0.2253, 0.5996], ["Al", 0.1147, 0.6835, 0.6916], ["Al", 0.3579, 0.3677, 0.5129], ["O", 0.132, 0.9324, 0.8524], ["N", 0.365, 0.8473, 0.9746], ["Al", 0.9566, 0.306, 0.6882], ["O", 0.3011, 0.2617, 0.6941], ["O", 0.2673, 0.5338, 0.9413], ["Al", 0.8113, 0.0574, 0.755], ["Al", 0.6741, 0.6819, 0.8164], ["O", 0.315, 0.2891, 0.915], ["Al", 0.0445, 0.0627, 0.6135], ["Al", 0.131, 0.3483, 0.6116], ["Al", 0.5969, 0.1876, 0.7032], ["Al", 0.0671, 0.7985, 0.5974], ["Al", 0.3538, 0.1948, 0.6405], ["Al", 0.0111, 0.2966, 0.7707], ["O", 0.141, 0.2007, 0.9776], ["O", 0.4555, 0.9558, 0.8038], ["O", 0.6952, 0.614, 0.7003], ["O", 0.4045, 0.8951, 0.878], ["Al", 0.3584, 0.462, 0.589], ["O", 0.2731, 0.4874, 0.5411], ["Al", 0.2321, 0.8454, 0.7605], ["Al", 0.7508, 0.4278, 0.678], ["O", 0.3428, 0.2708, 0.7831], ["O", 0.4891, 0.1125, 0.7359], ["Al", 0.9579, 0.8886, 0.688], ["O", 0.5587, 0.7302, 0.779], ["O", 0.0116, 0.7568, 0.6527], ["O", 0.4121, 0.4163, 0.4649], ["O", 0.9167, 0.8984, 0.4626], ["O", 0.0796, 0.3817, 0.6641], ["O", 0.3417, 0.9367, 0.5469], ["Al", 0.1712, 0.7854, 0.8404], ["Al", 0.9412, 0.7907, 0.7726], ["O", 0.0041, 0.6506, 0.8709], ["Al", 0.8846, 0.7595, 0.8674], ["O", 0.4205, 0.8343, 0.626], ["Al", 0.2486, 0.4203, 0.8897], ["Al", 0.2606, 0.3945, 0.8002], ["Al", 0.412, 0.0379, 0.8517], ["O", 0.6674, 0.4934, 0.5388], ["O", 0.2795, 0.7183, 0.4944], ["N", 0.5464, 0.6973, 0.8606], ["Al", 0.3946, 0.8108, 0.5169], ["N", 0.7758, 0.7295, 0.5006], ["O", 0.7493, 0.0022, 0.5302], ["O", 0.0804, 0.4828, 0.5859], ["O", 0.5356, 0.1349, 0.8685], ["O", 0.1077, 0.0889, 0.4651], ["O", 0.8632, 0.361, 0.5714], ["O", 0.4691, 0.6574, 0.6884], ["Al", 0.6358, 0.6499, 0.5174], ["Al", 0.1251, 0.6223, 0.9204], ["Al", 0.5635, 0.5903, 0.6454], ["N", 0.2306, 0.0218, 0.7432], ["O", 0.8599, 0.5378, 0.6477], ["N", 0.8777, 0.4119, 0.7271], ["Al", 0.5774, 0.7174, 0.7232], ["Al", 0.6787, 0.1443, 0.8355], ["O", 0.0702, 0.2108, 0.6019], ["Al", 0.1469, 0.1808, 0.8451], ["O", 0.0597, 0.9983, 0.6672], ["O", 0.0953, 0.4709, 0.9004], ["O", 0.7786, 0.048, 0.9594], ["Al", 0.3746, 0.094, 0.5325], ["O", 0.4148, 0.5797, 0.6181], ["N", 0.8753, 0.8561, 0.9871], ["O", 0.5169, 0.1852, 0.6544], ["O", 0.0511, 0.6813, 0.9651], ["N", 0.9677, 0.67, 0.7267], ["Al", 0.3345, 0.1668, 0.7421], ["O", 0.4052, 0.371, 0.9907], ["Al", 0.204, 0.1622, 0.926], ["Al", 0.335, 0.6984, 0.6543], ["O", 0.4643, 0.3784, 0.5584], ["Al", 0.1329, 0.5688, 0.5364], ["O", 0.8982, 0.8345, 0.5809], ["O", 0.1727, 0.3398, 0.8438], ["O", 0.0965, 0.7837, 0.7885], ["O", 0.6567, 0.3295, 0.7179], ["O", 0.2208, 0.7571, 0.6135], ["O", 0.5624, 0.7035, 0.9594], ["N", 0.2887, 0.2158, 0.5056], ["Al", 0.0699, 0.07, 0.7504], ["Al", 0.8057, 0.8904, 0.9335], ["O", 0.9122, 0.2907, 0.9614], ["O", 0.8563, 0.3896, 0.88], ["O", 0.3991, 0.8789, 0.4626], ["N", 0.6932, 0.0311, 0.7937], ["Al", 0.5043, 0.53, 0.8561], ["O", 0.2175, 0.7361, 0.8941], ["Al", 0.9024, 0.7271, 0.5382], ["Al", 0.6508, 0.0868, 0.9253], ["Al", 0.5627, 0.985, 0.7627], ["O", 0.2823, 0.1177, 0.864], ["Al", 0.8191, 0.4497, 0.5242], ["O", 0.29, 0.338, 0.6166], ["O", 0.721, 0.0764, 0.7021], ["O", 0.0748, 0.1648, 0.7966], ["Al", 0.9797, 0.4848, 0.8607], ["O", 0.2893, 0.0389, 0.6442], ["O", 0.5531, 0.6158, 0.4718], ["Al", 0.6124, 0.7623, 0.9093], ["O", 0.6618, 0.5224, 0.8218], ["O", 0.8091, 0.8363, 0.6773], ["Al", 0.8432, 0.6708, 0.6808], ["N", 0.5613, 0.4045, 0.8886], ["O", 0.7036, 0.2388, 0.4855], ["O", 0.8829, 0.073, 0.6056], ["N", 0.2325, 0.8013, 0.7022], ["N", 0.1424, 0.4268, 0.7549], ["Al", 0.061, 0.9891, 0.8975], ["O", 0.7613, 0.1611, 0.887], ["O", 0.3064, 0.7732, 0.8061], ["O", 0.646, 0.9234, 0.9151], ["N", 0.8672, 0.4041, 0.4701], ["N", 0.6672, 0.2158, 0.576], ["O", 0.42, 0.1334, 0.585], ["Al", 0.9233, 0.494, 0.5988], ["O", 0.1254, 0.9488, 0.5874], ["O", 0.529, 0.7611, 0.543], ["O", 0.6931, 0.2944, 0.814], ["O", 0.8624, 0.2055, 0.7691], ["Al", 0.4803, 0.2712, 0.9061], ["O", 0.9588, 0.4452, 0.8056], ["Al", 0.7021, 0.4006, 0.8573], ["O", 0.3441, 0.4887, 0.8436], ["Al", 0.2882, 0.9093, 0.6021], ["Al", 0.2157, 0.9644, 0.6872], ["O", 0.065, 0.5361, 0.4878], ["O", 0.0655, 0.7126, 0.5481], ["O", 0.5141, 0.0651, 0.499], ["Al", 0.3003, 0.8611, 0.9189], ["N", 0.9443, 0.9505, 0.7447], ["N", 0.6456, 0.9601, 0.6151], ["Al", 0.8997, 0.2421, 0.9057], ["Al", 0.4529, 0.8021, 0.8271], ["Al", 0.2075, 0.4091, 0.6995], ["N", 0.8265, 0.7482, 0.8127], ["O", 0.6298, 0.4422, 0.6336], ["Al", 0.6836, 0.9367, 0.6737], ["Al", 0.7613, 0.3302, 0.7629], ["N", 0.5412, 0.1863, 0.9533], ["N", 0.0481, 0.1599, 0.8937], ["O", 0.2245, 0.5669, 0.6793], ["Al", 0.5589, 0.8168, 0.5988], ["O", 0.7736, 0.737, 0.9085], ["Al", 0.6155, 0.381, 0.5778], ["Al", 0.7928, 0.9565, 0.5806], ["O", 0.0386, 0.2029, 0.7189], ["O", 0.8795, 0.576, 0.5538], ["Al", 0.5687, 0.1118, 0.6067]]}, "structure_after_r2scan": {"lattice_angstrom": [[10.99, 0.0, 0.0], [0.0, 10.99, 0.0], [0.0, 0.0, 30.962]], "sites_fractional": [["Si", 0.9974, 0.0014, 0.4366], ["Si", 0.2086, 0.1927, 0.4542], ["Si", 0.9746, 0.4831, 0.4472], ["Si", 0.2797, 0.7663, 0.442], ["Si", 0.4806, 0.998, 0.4471], ["Si", 0.768, 0.2891, 0.4438], ["Si", 0.4866, 0.5136, 0.4396], ["Si", 0.7988, 0.7918, 0.4512], ["Ge", 0.1187, 0.3608, 0.4075], ["Si", 0.3652, 0.1283, 0.4026], ["Ge", 0.1287, 0.8703, 0.399], ["Si", 0.3737, 0.6322, 0.3936], ["Ge", 0.6224, 0.3859, 0.3992], ["Si", 0.8736, 0.1403, 0.3996], ["Ge", 0.6348, 0.8828, 0.4075], ["Si", 0.8823, 0.6366, 0.4026], ["Si", 0.0023, 0.2513, 0.3549], ["Ge", 0.254, 0.001, 0.3544], ["Si", 0.0023, 0.7472, 0.3545], ["Ge", 0.2425, 0.4941, 0.3568], ["Si", 0.4977, 0.2509, 0.357], ["Ge", 0.7509, 0.0064, 0.3563], ["Si", 0.5077, 0.7581, 0.356], ["Ge", 0.7555, 0.5098, 0.3557], ["Si", 0.1236, 0.1264, 0.3106], ["Si", 0.3764, 0.3736, 0.3106], ["Si", 0.1236, 0.6264, 0.3106], ["Si", 0.3764, 0.8736, 0.3106], ["Si", 0.6236, 0.1264, 0.3106], ["Si", 0.8764, 0.3736, 0.3106], ["Si", 0.6236, 0.6264, 0.3106], ["Si", 0.8764, 0.8736, 0.3106], ["Si", 0.9986, 0.0014, 0.2672], ["Si", 0.2514, 0.2486, 0.2672], ["Si", 0.9986, 0.5014, 0.2672], ["Si", 0.2514, 0.7486, 0.2672], ["Si", 0.4986, 0.0014, 0.2672], ["Si", 0.7514, 0.2486, 0.2672], ["Si", 0.4986, 0.5014, 0.2672], ["Si", 0.7514, 0.7486, 0.2672], ["Ge", 0.1236, 0.3736, 0.2228], ["Si", 0.3764, 0.1264, 0.2228], ["Ge", 0.1236, 0.8736, 0.2228], ["Si", 0.3764, 0.6264, 0.2228], ["Ge", 0.6236, 0.3736, 0.2228], ["Si", 0.8764, 0.1264, 0.2228], ["Ge", 0.6236, 0.8736, 0.2228], ["Si", 0.8764, 0.6264, 0.2228], ["Si", 0.9986, 0.2486, 0.1775], ["Ge", 0.2514, 0.0014, 0.1775], ["Si", 0.9986, 0.7486, 0.1775], ["Ge", 0.2514, 0.5014, 0.1775], ["Si", 0.4986, 0.2486, 0.1775], ["Ge", 0.7514, 0.0014, 0.1775], ["Si", 0.4986, 0.7486, 0.1775], ["Ge", 0.7514, 0.5014, 0.1775], ["Si", 0.1236, 0.1264, 0.1331], ["Si", 0.3764, 0.3736, 0.1331], ["Si", 0.1236, 0.6264, 0.1331], ["Si", 0.3764, 0.8736, 0.1331], ["Si", 0.6236, 0.1264, 0.1331], ["Si", 0.8764, 0.3736, 0.1331], ["Si", 0.6236, 0.6264, 0.1331], ["Si", 0.8764, 0.8736, 0.1331], ["Si", 0.0074, 0.9955, 0.0915], ["Si", 0.2458, 0.2487, 0.0871], ["Si", 0.9953, 0.5066, 0.0905], ["Si", 0.2536, 0.7431, 0.0889], ["Si", 0.4944, 0.003, 0.089], ["Si", 0.7538, 0.2468, 0.0897], ["Si", 0.5073, 0.4946, 0.088], ["Si", 0.7432, 0.7497, 0.0882], ["Ge", 0.1154, 0.384, 0.0439], ["Si", 0.3652, 0.1149, 0.0424], ["Ge", 0.1165, 0.8595, 0.0457], ["Si", 0.3856, 0.6246, 0.0443], ["Ge", 0.632, 0.3644, 0.0414], ["Si", 0.8927, 0.1284, 0.0497], ["Ge", 0.6087, 0.8729, 0.0423], ["Si", 0.8577, 0.6111, 0.046], ["Si", 0.9965, 0.2532, 0.9988], ["Ge", 0.2535, 0.9614, 0.9951], ["Si", 0.9707, 0.746, 0.0033], ["Ge", 0.2875, 0.4709, 0.0], ["Si", 0.4881, 0.2426, 0.9987], ["Ge", 0.788, 0.9753, 0.0111], ["Si", 0.4661, 0.7638, 0.9928], ["Ge", 0.7473, 0.4934, 0.9873], ["N", 0.1867, 0.9951, 0.9402], ["Al", 0.9639, 0.5192, 0.7536], ["O", 0.5656, 0.8744, 0.7146], ["O", 0.9108, 0.8992, 0.8907], ["O", 0.8128, 0.2898, 0.6515], ["Al", 0.6493, 0.1238, 0.5202], ["O", 0.6266, 0.6969, 0.6153], ["Al", 0.8061, 0.2245, 0.5989], ["Al", 0.0961, 0.685, 0.6926], ["Al", 0.3429, 0.3681, 0.5114], ["O", 0.1405, 0.8981, 0.867], ["N", 0.3495, 0.8417, 0.97], ["Al", 0.9352, 0.3064, 0.688], ["O", 0.2781, 0.2612, 0.6925], ["O", 0.2626, 0.511, 0.944], ["Al", 0.7848, 0.0578, 0.7532], ["Al", 0.6518, 0.677, 0.8151], ["O", 0.2947, 0.2729, 0.9108], ["Al", 0.0273, 0.0611, 0.612], ["Al", 0.1144, 0.3448, 0.6112], ["Al", 0.5729, 0.1873, 0.703], ["Al", 0.0491, 0.7963, 0.5978], ["Al", 0.3333, 0.1931, 0.6401], ["Al", 0.9856, 0.2966, 0.7706], ["O", 0.1244, 0.2071, 0.9796], ["O", 0.427, 0.9396, 0.7989], ["O", 0.6751, 0.6104, 0.6979], ["O", 0.3896, 0.8915, 0.8755], ["Al", 0.3412, 0.4598, 0.5877], ["O", 0.2562, 0.4861, 0.5396], ["Al", 0.211, 0.8491, 0.7634], ["Al", 0.7296, 0.4296, 0.6778], ["O", 0.3225, 0.2822, 0.7791], ["O", 0.4631, 0.1099, 0.7344], ["Al", 0.9362, 0.8902, 0.6868], ["O", 0.534, 0.7159, 0.7775], ["O", 0.9916, 0.7556, 0.6527], ["O", 0.3991, 0.4173, 0.4634], ["O", 0.9062, 0.8994, 0.4602], ["O", 0.0592, 0.379, 0.6629], ["O", 0.3234, 0.9356, 0.5456], ["Al", 0.1393, 0.7541, 0.8427], ["Al", 0.9184, 0.7959, 0.7714], ["O", 0.9972, 0.6538, 0.8567], ["Al", 0.8684, 0.7564, 0.8623], ["O", 0.4019, 0.8326, 0.6243], ["Al", 0.2339, 0.4139, 0.8894], ["Al", 0.2376, 0.3987, 0.7992], ["Al", 0.3925, 0.03, 0.8469], ["O", 0.6527, 0.4913, 0.5366], ["O", 0.2677, 0.7177, 0.4921], ["N", 0.5268, 0.6909, 0.8595], ["Al", 0.3793, 0.8109, 0.5161], ["N", 0.7654, 0.7263, 0.4989], ["O", 0.7294, 0.9953, 0.5295], ["O", 0.0631, 0.4786, 0.5852], ["O", 0.5118, 0.1306, 0.8649], ["O", 0.099, 0.0885, 0.4623], ["O", 0.847, 0.3586, 0.5704], ["O", 0.4495, 0.6546, 0.6865], ["Al", 0.6231, 0.6505, 0.5167], ["Al", 0.1391, 0.6091, 0.9287], ["Al", 0.5444, 0.5894, 0.6438], ["N", 0.2066, 0.0254, 0.7433], ["O", 0.8417, 0.5376, 0.6468], ["N", 0.8546, 0.4141, 0.7256], ["Al", 0.556, 0.7112, 0.7225], ["Al", 0.656, 0.1419, 0.8345], ["O", 0.0588, 0.2069, 0.5991], ["Al", 0.1269, 0.1836, 0.8442], ["O", 0.0393, 0.9972, 0.6655], ["O", 0.0835, 0.4794, 0.9004], ["O", 0.774, 0.0417, 0.9572], ["Al", 0.3572, 0.0927, 0.5318], ["O", 0.3956, 0.5793, 0.6163], ["N", 0.87, 0.8491, 0.984], ["O", 0.4968, 0.1866, 0.6532], ["O", 0.0478, 0.6758, 0.9664], ["N", 0.9485, 0.6714, 0.7269], ["Al", 0.31, 0.1688, 0.7416], ["O", 0.3973, 0.3577, 0.9887], ["Al", 0.179, 0.163, 0.9298], ["Al", 0.3151, 0.6955, 0.6538], ["O", 0.4483, 0.3788, 0.5566], ["Al", 0.115, 0.5652, 0.537], ["O", 0.8806, 0.833, 0.5804], ["O", 0.1459, 0.3441, 0.8428], ["O", 0.0696, 0.8078, 0.7912], ["O", 0.6342, 0.3295, 0.717], ["O", 0.2018, 0.7565, 0.6142], ["O", 0.5521, 0.7001, 0.9573], ["N", 0.2772, 0.2153, 0.5032], ["Al", 0.0455, 0.0716, 0.7504], ["Al", 0.7957, 0.8821, 0.9309], ["O", 0.8985, 0.2881, 0.9612], ["O", 0.8458, 0.3865, 0.8795], ["O", 0.388, 0.878, 0.4608], ["N", 0.6654, 0.0325, 0.7913], ["Al", 0.4875, 0.523, 0.8563], ["O", 0.2167, 0.7089, 0.8947], ["Al", 0.8877, 0.7248, 0.5384], ["Al", 0.6422, 0.0792, 0.9256], ["Al", 0.5367, 0.9805, 0.7607], ["O", 0.2603, 0.1075, 0.8484], ["Al", 0.8054, 0.4487, 0.5233], ["O", 0.2734, 0.3361, 0.615], ["O", 0.695, 0.0746, 0.7004], ["O", 0.0441, 0.1644, 0.7975], ["Al", 0.9713, 0.482, 0.8588], ["O", 0.2699, 0.0366, 0.6439], ["O", 0.5415, 0.6172, 0.4707], ["Al", 0.5986, 0.7579, 0.9071], ["O", 0.6488, 0.5179, 0.8218], ["O", 0.7881, 0.8345, 0.6759], ["Al", 0.8261, 0.6699, 0.6803], ["N", 0.5441, 0.3959, 0.8873], ["O", 0.692, 0.2245, 0.4817], ["O", 0.8657, 0.0736, 0.6032], ["N", 0.2114, 0.8029, 0.7041], ["N", 0.1185, 0.4298, 0.7542], ["Al", 0.0466, 0.9837, 0.8993], ["O", 0.7429, 0.1594, 0.8857], ["O", 0.2768, 0.7547, 0.8065], ["O", 0.636, 0.9177, 0.9137], ["N", 0.8546, 0.4004, 0.4689], ["N", 0.6493, 0.2143, 0.574], ["O", 0.4019, 0.1317, 0.5841], ["Al", 0.9062, 0.4911, 0.5987], ["O", 0.1073, 0.9459, 0.5862], ["O", 0.5152, 0.7629, 0.5412], ["O", 0.6764, 0.2916, 0.8138], ["O", 0.8373, 0.2059, 0.7651], ["Al", 0.4649, 0.2603, 0.9044], ["O", 0.934, 0.4393, 0.8044], ["Al", 0.6882, 0.3961, 0.8577], ["O", 0.3264, 0.4821, 0.8437], ["Al", 0.2693, 0.9082, 0.6016], ["Al", 0.1947, 0.9647, 0.6877], ["O", 0.0499, 0.5354, 0.4876], ["O", 0.05, 0.71, 0.5483], ["O", 0.4981, 0.0621, 0.4976], ["Al", 0.2686, 0.8617, 0.9115], ["N", 0.9188, 0.954, 0.7424], ["N", 0.6268, 0.9595, 0.6142], ["Al", 0.8825, 0.2386, 0.906], ["Al", 0.4244, 0.7905, 0.8269], ["Al", 0.1855, 0.4088, 0.6993], ["N", 0.7994, 0.7512, 0.8091], ["O", 0.6113, 0.4416, 0.6318], ["Al", 0.661, 0.9334, 0.673], ["Al", 0.7386, 0.3329, 0.7625], ["N", 0.5301, 0.1777, 0.9516], ["N", 0.0329, 0.1546, 0.8936], ["O", 0.203, 0.5667, 0.6782], ["Al", 0.5402, 0.8164, 0.5977], ["O", 0.7617, 0.7301, 0.9045], ["Al", 0.5985, 0.3807, 0.5762], ["Al", 0.7748, 0.9545, 0.5802], ["O", 0.0193, 0.2055, 0.7188], ["O", 0.8638, 0.5739, 0.5536], ["Al", 0.5501, 0.1121, 0.6061]]}, "definitions": "The barrier for holes is the channel's valence edge less the insulator's, and that for electrons is the insulator's conduction edge less the channel's. By our own rule, the glass's valence edge passes over one filled level for every 20 anions, which in oxides usually puts it 0.2 to 0.7 eV under the highest, and with nitrogen can put it further. Its conduction edge passes over up to as many empty levels that are spread over fewer than ten atoms.", "notes_on_the_results": {"why_null": "On silicon, melts by this potential put the conduction edges of Al₂O₃, AlN and ZrO₂ 0.9 to 1.7 eV below those from internal photoemission. Si₃Ge wasn't compared, but its faces are mostly silicon, so its barriers are left null too where the cations are mostly Al or mostly Zr."}, "run_times": ["r²SCAN and HSE06 on the channel's crystal in our DFT code (8 atoms): 120 s on 16 vCPUs (Intel Xeon).", "melt, quench and vibrations of the glass with PET-MAD, 6 runs (130 atoms): 1,934 to 3,005 s each on 4 vCPUs (AMD EPYC).", "r²SCAN relaxation of the glass in our DFT code, 6 runs (130 atoms): 76 to 394 s each on 16 vCPUs (AMD EPYC, Intel Xeon).", "levels of the glass in our DFT code, once with HSE06 and twice with dielectric-dependent PBE0, 6 runs (130 atoms): 138 to 437 s each on 16 vCPUs (AMD EPYC, Intel Xeon).", "melt and quench of the insulator on the channel with PET-MAD, 10 runs (249 atoms): 791 to 1,644 s each on 16 vCPUs (AMD EPYC, Intel Xeon).", "r²SCAN relaxation of the stack in our DFT code, 10 runs (249 atoms): 102 to 344 s each on 16 vCPUs (AMD EPYC, Intel Xeon)."]}